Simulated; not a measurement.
{"formula": "LiGd(CO3)2", "space_group": "C2/c", "property": "refractive index and optical absorption", "method": {"name": "r²SCAN by independent particles, moved to HSE06's gap, without excitons, local fields, phonons or spin–orbit coupling", "program": "dft", "known_error": "We have no test on magnets, and in our tests on 54 other crystals with direct gaps over 1.2 eV, it missed the refractive index measured below the gap by 3% on average."}, "notes": ["The onsets share the error of HSE06's gap. In our tests on 19 crystals other than halides to which it gave over 6 eV, HSE06 missed the measured gap, mostly an edge of absorption, by 0.65 eV on average, and was usually too narrow.", "Coordinates of k are in the reciprocal axes of the conventional cell.", "The remaining notes are on the crystal's structure and ground state.", "The gap in r²SCAN is typically 20 to 30% too narrow, by our tests.", "r²SCAN can choose the wrong magnetic order, or give one to a crystal that really has none."], "caution": "The crystal's structure or ground state is in some doubt; see the notes after the results.", "structure": {"cell": {"a": 9.823, "b": 7.668, "c": 6.73, "beta": 124.21}, "sites": [["Li", "4e", 0, 0.2463, 0.25], ["Gd", "4e", 0, 0.8049, 0.25], ["C", "8f", 0.2297, 0.4476, 0.6298], ["O", "8f", 0.1192, 0.3317, 0.5616], ["O", "8f", 0.1196, 0.0779, 0.1908], ["O", "8f", 0.2004, 0.4067, 0.0203]], "relaxed_in": "r²SCAN", "starting_structure": "a guess, made by putting other elements into another crystal's structure, and relaxing or resizing it with learned potentials"}, "values": {"refractive_index_at_long_wavelengths": 1.68, "electronic_permittivity": 2.81, "refractive_index_at_589_nm": 1.69, "refractive_index_at_589_nm_by_polarisation": {"at 8° from c": 1.6, "along b": 1.72, "nearly perpendicular to the bc plane": 1.74}, "birefringence_at_long_wavelengths": 0.138, "birefringence_at_589_nm": 0.143, "abbe_number": 77, "onset_of_direct_absorption_at_1_per_μm_eV": 7.03, "onset_above_band_gap_eV": 0.36, "onset_of_direct_absorption_at_10_per_μm_eV": 8.39, "direct_absorption_at_589_nm_per_μm": 0, "efficiency_of_an_ideal_solar_cell_0.5_μm_thick_by_direct_absorption_percent": 0.0}, "ground_state": {"method": "r²SCAN", "program": "dft", "energy_above_hull_meV_per_atom": 0, "magnetic_order": "ferromagnetic", "kind_of_order_is_decided_in_this_method": false}, "notes_on_the_results": {"notes": ["Every transition is moved up by 2.69 eV, which makes the least direct gap 6.93 eV, as in HSE06. The band gap in HSE06 is 6.66 eV, and without phonons nothing is absorbed between the two.", "The transition across r²SCAN's least direct gap, at the zone-boundary point k = (1, 0, 0), is forbidden or nearly so: its Kane energy 2|p|²/m is under 0.01 eV. The first transition at that point whose mean Kane energy is 1 eV or more lies 2.71 eV higher.", "The polarisations' onsets lie close together: their spread, from where one reaches 1 per μm to where all do, is 0.07 eV.", "Up to 14 eV, the mean ε₂, smoothed by 0.1 eV, has peaks of 0.36 at 7.3 eV and 5.0 at 10.4 eV.", "In a magnet one shift for all transitions is crude, and those within an ion's own shell, which colour many such crystals, are missing. Local fields, which are strong in a molecule or a molecular ion, would lower the index most along its bonds, and can halve the birefringence, though they hardly changed a carbonate's. r²SCAN misplaces the f levels of Gd, so the transitions from or to them are unreliable.", "The remaining notes are on the crystal's structure and ground state.", "The magnetic order is undecided, since the lowest states are too close to rank with confidence.", "The gap depends on the order: in r²SCAN and on the same k-points, another state, with opposed spins and no net moment, has a gap that is 0.10 eV wider."]}, "run_times": {"this_property": ["HSE06 single point with band energies (20 atoms, 3×3×3 k-mesh, bands at 5 k-points, spin-polarised): 31 s on 16 vCPUs (Intel Xeon).", "r²SCAN single point with independent-particle optics (20 atoms, 192 k-points, 96-point k-mesh for the optics, 147 bands, k·p interpolation between the k-points, spin-polarised): 47 s on 16 vCPUs (Intel Xeon).", "r²SCAN single point with independent-particle optics (20 atoms, 192 k-points, 1 k-point for the optics, 56 empty bands, spin-polarised): 75 s on 16 vCPUs (Intel Xeon).", "Together these used 41 vCPU-minutes."]}}